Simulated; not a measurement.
{"formula": "Ti2O3", "space_group": "P-1", "property": "a calculation that gave no result", "of": {"calculation": "a core-hole calculation", "settings": {"element": "Ti", "functional": "hse06"}}, "method": {"name": "a core-hole calculation in HSE06, for the crystal as relaxed in r²SCAN+U (U = 1.4 eV on Ti)", "program": "dft"}, "notes": ["The remaining notes are on the crystal's structure and ground state.", "A real form can lie above another if it is made at high pressure or temperature. DFT can also misrank two forms, as r²SCAN puts rutile above anatase, and hcp Co above bcc.", "r²SCAN+U can choose the wrong magnetic order, or give one to a crystal that really has none.", "A U can give moments to a compound with one d electron that really has none, as it does the metal SrVO₃, and VO₂, whose ions really pair.", "With a U, an order of the d orbitals can distort a crystal far more than it really does."], "caution": "The crystal's structure or ground state is in some doubt; see the notes after the results.", "structure": {"cell": {"a": 5.151, "b": 5.219, "c": 5.5, "alpha": 118.08, "beta": 90.31, "gamma": 119.2}, "sites": [["Ti", "2i", 0.1432, 0.2901, 0.4471], ["Ti", "2i", 0.3527, 0.7088, 0.0561], ["O", "2i", 0.0566, 0.7963, 0.2407], ["O", "2i", 0.2418, 0.8114, 0.7491], ["O", "2i", 0.4601, 0.5027, 0.2542]], "relaxed_in": "r²SCAN+U (U = 1.4 eV on Ti)", "starting_structure": "a measured one from the Crystallography Open Database"}, "ground_state": {"method": "r²SCAN+U", "program": "dft", "energy_above_hull_meV_per_atom": 11, "magnetic_order": "antiferromagnetic", "kind_of_order_is_decided_in_this_method": false}, "notes_on_the_results": {"notes": ["The supercell needed more memory than a run is given here.", "The remaining notes are on the crystal's structure and ground state.", "The crystal's structure is within 0.1 Å of space group C2/c.", "The crystal's relaxation began in space group R-3c with 10 atoms in the primitive cell, and didn't keep that symmetry.", "The crystal lies 11 meV per atom above another structure of this formula, one from OQMD in space group Immm.", "The magnetic order is undecided, since a last start reached a state below the one that is given, and no other orders were tried there.", "Relaxed from the opposed order's symmetrised structure and larger moments, the crystal reaches a state with parallel spins that lies 0.8 meV per Ti below the state that is given, with a gap of about 0.7 eV. So it would distort, and the values are the undistorted crystal's."]}, "run_times": {"this_calculation": ["HSE06 single point (20 atoms, 48 k-points, spin-polarised): 10 min on 16 vCPUs (AMD EPYC).", "PBEsol+U DFPT permittivity and Born charges with their ground state (20 atoms, 168 k-points, 192-point k-mesh for the field's response in a reduced basis, spin-polarised): 8.2 min on 16 vCPUs (AMD EPYC).", "pydefect, image-charge correction: 2 s on 4 vCPUs (AMD EPYC).", "HSE06 ΔSCF core-level binding energy from a ground state and a core-hole run, out of memory (80 atoms, 12 k-points, spin-polarised): 10 s on 32 vCPUs (AMD EPYC).", "Together these used 5.0 vCPU-hours."]}}